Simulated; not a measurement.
{"formula": "Ca3La2Ag9", "space_group": "C222", "property": "relaxed structure and formation energy", "method": {"name": "r²SCAN", "program": "dft", "known_error": "On alloys and other crystals with few anions or none in our tests, it missed measured formation enthalpies by 0.05 eV per atom and volumes by 1.5% on average. Its competing phases and elements may have used any of our builds. Put on one zero, their energies agreed within 0.13 meV per atom in nine of ten, but about one magnetic run in fifty ended in another state."}, "notes": ["A learned potential took the relaxation's first steps, and DFT finished it. No distortion of lower symmetry was looked for, except any that an order of spins or orbitals brings, so the crystal may be unstable against one.", "The hull is built from a list of measured and predicted phases of these elements, in the same method. Most of those were relaxed by a learned potential and then loosely by DFT, which in a few left the potential's cell as it was.", "In our tests the cohesive energies of 22 transition metals missed by 0.4 eV per atom on average, and a compound carries its elements' errors in proportion.", "The states at the Fermi level are averaged over about 0.1 eV.", "A label such as Ca1 counts that element's sites, in the structure's order.", "The formation energy is relative to fcc Ca, double hcp La and fcc Ag.", "Our list of phases has no other structure of this formula, so none was compared."], "structure": {"cell": {"a": 5.922, "b": 10.504, "c": 10.485}, "sites": [["Ca", "2a", 0, 0, 0], ["Ca", "2b", 0, 0.5, 0], ["Ca", "2c", 0.5, 0, 0.5], ["La", "4k", 0.25, 0.25, 0.7441], ["Ag", "2d", 0, 0, 0.5], ["Ag", "4k", 0.25, 0.25, 0.0654], ["Ag", "4k", 0.25, 0.25, 0.4417], ["Ag", "8l", 0.2322, 0.0594, 0.2554]], "relaxed_in": "r²SCAN", "before_relaxation": {"source": "a guess, made by putting other elements into another crystal's structure, and relaxing or resizing it with learned potentials", "space_group": "C222", "cell": {"a": 5.894, "b": 10.481, "c": 10.451}, "sites": [["Ca", "2a", 0, 0, 0], ["Ca", "2b", 0, 0.5, 0], ["Ca", "2c", 0.5, 0, 0.5], ["La", "4k", 0.25, 0.25, 0.748], ["Ag", "2d", 0, 0, 0.5], ["Ag", "4k", 0.25, 0.25, 0.065], ["Ag", "4k", 0.25, 0.25, 0.4443], ["Ag", "8l", 0.2306, 0.0601, 0.2563]]}}, "values": {"formation_energy_eV_per_atom": -0.198, "energy_above_hull_meV_per_atom": 95, "cohesive_energy_eV_per_atom": 3.05, "band_gap_eV": 0.0, "states_at_fermi_level_per_eV_per_atom": 0.54, "unenhanced_sommerfeld_coefficient_mJ_per_K2_per_mol_of_atoms": 1.27, "density_g_per_cm3": 6.97, "volume_Å3_per_atom": 23.29, "magnetic_order": "none", "dimensions_of_bonding": 3, "is_polar": false, "nearest_neighbours_Å": {"Ag–Ag": 2.8, "Ca–Ag": 2.96, "Ca–Ca": 2.96, "La–Ag": 3.17}, "neighbours": {"Ca1 and Ca2": "2 Ca at 2.96 Å and 8 Ag at 3.07 to 3.17 Å", "Ca3": "10 Ag (2 at 2.96 and 8 at 3.08 Å)", "La": "12 Ag at 3.17 to 3.66 Å", "Ag1": "2 Ca at 2.96 Å and 8 Ag (4 at 2.98 and 4 at 3.08 Å)", "Ag2": "4 Ag (2 at 2.83 and 2 at 3.26 Å), 4 Ca at 3.09 Å and 3 La (1 at 3.37 and 2 at 3.57 Å)", "Ag3": "6 Ag (2 at 2.80, 2 at 3.08 and 2 at 3.20 Å), 2 Ca at 3.08 Å and 3 La (1 at 3.17 and 2 at 3.54 Å)", "Ag4": "5 Ag (4 at 2.80 to 3.02 and 1 at 3.41 Å), 3 Ca (1 at 3.07, 1 at 3.08 and 1 at 3.17 Å) and 3 La (1 at 3.25, 1 at 3.49 and 1 at 3.66 Å)"}, "shortest_distances_of_other_pairs_Å": {"Ca–La": 3.95}, "lowest_mixture_of_other_formulas": [{"formula": "CaLaAg4", "space_group": "Imm2", "share_of_atoms": 0.857, "formation_energy_eV_per_atom": -0.29, "structure_is_from": "OQMD"}, {"formula": "CaAg", "space_group": "Cmcm", "share_of_atoms": 0.143, "formation_energy_eV_per_atom": -0.306, "structure_is_from": "the Materials Project"}], "energy_above_that_mixture_meV_per_atom": 95}, "notes_on_the_results": {"notes": ["The relaxed crystal is itself among the listed phases, one built by analogy with a form of La₂Mg₃Ag₉.", "No lower state came from starting with parallel or opposed spins."]}, "run_times": {"relaxation_and_ground_state": ["The learned potential PET-MAD, first guess at the structure, which DFT may not use (14 atoms): 13 s on 4 vCPUs (AMD EPYC).", "r²SCAN single point, 3 runs (14 atoms): from 21 s (32 k-points, spin-polarised) to 41 s (96 k-points, light settings) on 4 vCPUs (Intel Xeon), summing to 1.7 min.", "r²SCAN single point, 9 runs: from 21 s (14 atoms, 108 k-points, spin-polarised, light settings) to 2.3 min (28 atoms, 54 k-points, spin-polarised, light settings) on 16 vCPUs (Intel Xeon), summing to 7.8 min.", "r²SCAN relaxation (14 atoms, 120 k-points, 4 steps): 28 s on 16 vCPUs (Intel Xeon).", "r²SCAN single point with band energies (14 atoms, 180 k-points, bands at 178 k-points): 49 s on 16 vCPUs (Intel Xeon).", "Together these used 2.5 vCPU-hours."]}}